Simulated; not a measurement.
{"fragment": "Al(N(CH3)2)3I", "formula": "AlC6H18N3I", "face": "Al₃Ti(110)", "about": "Part of a network of reactions for the thermal atomic layer deposition of Al3Ti on itself. The slab was cut from the crystal at rev-vdW-DF2's lattice (a = 3.833, c = 8.610 Å), and is 8.1 Å thick, with its lowest 57% of atoms held and Al outermost. In rev-vdW-DF2 it had the lowest surface energy of 23 endings of 9 low-index faces that aren't polar, each in its smallest cell, at chemical potentials midway between those of the film's equilibria with its two neighbouring solids. In rev-vdW-DF2's tests of this slab with Cl, CO and an adatom, a finer k-mesh than the energies' moved an energy of adsorption by up to 0.03 eV (1.9%), a wider cell (where the site was the same) by 0.007 eV (0.5%), and more held layers by 0.07 eV (4.5%), where the percentages are of those energies' mean size.", "method": "Plane-wave PAW DFT. rev-vdW-DF2 made the structures and vibrations, from starts that learned potentials proposed, and r²SCAN+rVV10, optB88-vdW and RPBE are single points on those structures. optB88-vdW is close kin to rev-vdW-DF2, so their agreement shows little, and RPBE has no dispersion, so it binds large fragments too weakly. A star marks what is adsorbed. Each fragment is alone in its cell on a clean face, where a film that grows is crowded and rough. Energies are electronic, with no zero-point energy unless they say so. The slab is Al88Ti24, with its lowest 64 atoms held, in a cell of 1.87 nm² by 27.5 Å, with a dipole correction. Its k-mesh is 2×2 shifted for structures and 2×2 shifted for energies, which are extrapolated from a Gaussian smearing of 0.2 eV. Each energy had a search for lower electronic states. rev-vdW-DF2's also tested for a magnet, and the other methods have spin only where it found one. Free molecules and solids were relaxed in rev-vdW-DF2 too, in cells and meshes of their own, and each method has one cutoff for them and the slab. Atoms count as bonded within 1.22 times the sum of their covalent radii plus 0.1 Å, and hollows of different stacking aren't told apart. Wavenumbers are with the slab held still, so by the reduced mass the stretch of a bond to one of its atoms is too low, by up to about half where that atom is much the lighter.", "search": "The learned potential PET-MAD relaxed 112 starts, which were made by docking it at random sites. It then tried 96 changes to the lowest. Another learned potential relaxed 144 more starts. DFT relaxed 4 of the proposed structures.", "known_errors": ["Against 9 binding energies of H, O and small molecules on Ru, Rh and Ir, derived from measurements, the mean absolute error was 0.33 eV (29% of the mean size) in rev-vdW-DF2, 0.49 (43%) in r²SCAN+rVV10, 0.33 (29%) in optB88-vdW and 0.29 (25%) in RPBE. In rev-vdW-DF2, all of them were too strong. RPBE's error is mostly that of NH₃ and two alkanes, which it binds too weakly or not at all. In rev-vdW-DF2, 7 differences between them of over 0.2 eV (0.61 on average) were 25% off, and 100% had the right sign. So rev-vdW-DF2 missed our pass mark (0.2 eV and 25%, with differences under 50% off and 85% right in sign). Trends between faces are barely tested. No measured case had a halogen, a precursor or a large ligand, or was on Mo or a compound.", "In all 26 whole reactions that were checked against tabulated enthalpies (of metal halides, carbonyls and RuO₄), all four methods put the way from the gaseous precursor to the film too far uphill, by a mean 1.6 to 1.9 eV a molecule (47% to 57% of the mean size). Their spread doesn't show this error, and how it's shared among the steps is unknown.", "A random 75 early fragments were searched again, about three times as hard and from another seed. In rev-vdW-DF2 that found a state over 0.1 eV lower (3% of a mean formation energy) in 6 of them, by at most 0.8 eV. The larger ones among them had had about 50 to 65 starts on PET-MAD, where later ones have 112."], "first_starts_that_became_something_else_on_PET-MAD": {"Al(N(CH3)2)3* + I*": 28, "Al(N(CH3)2)2* + N(CH3)2* + I*": 1}, "formation_energy_eV": {"reaction": "Al(solid) + 6 CH4(g) + 3 NH3(g) + HI(g) → Al(N(CH3)2)3I* + 8 H2(g)", "rev-vdW-DF2": 1.17, "r²SCAN+rVV10": 1.74, "optB88-vdW": 0.65, "RPBE": 4.93, "range": "4.28 eV, 202% of their mean size (1.09 eV without RPBE)", "signs": "agree"}, "in_rev-vdW-DF2": {"bonded": "Al to 1 Al; N to 1 Al (×3)", "bonds_to_the_slab_Å": {"Al1–Al(s)": [3.11], "N6–Al(s)": [2.09], "N15–Al(s)": [2.06], "N24–Al(s)": [2.1]}, "own_bonds_Å": {"Al1–N6": 1.98, "C2–N6": 1.5, "N6–C7": 1.49, "Al1–N15": 1.94, "C11–N15": 1.49, "N15–C16": 1.48, "Al1–N24": 2.03, "C20–N24": 1.5, "N24–C25": 1.5, "Al1–I29": 2.62}, "bader_charge_e": -1.13, "bader_charges_e": {"Al1": 2.31, "C2": 0.27, "N6": -1.49, "C7": 0.26, "C11": 0.27, "N15": -1.51, "C16": 0.26, "C20": 0.26, "N24": -1.46, "C25": 0.26, "I29": -0.71}, "work_function_eV": {"clean": 4.31, "with_it": 4.08}, "largest_move_of_a_slab_atom_Å": 0.46, "poses_and_their_eV_above_it_on_the_structures_mesh": [["Al to 1 Al; N to 1 Al (×3)", 0.0], ["N to 1 Al (×2)", 0.05], ["Al to 1 Al; N to 1 Al (×3)", 0.11]], "structure_Å": "Al1 0.00 0.00 2.66; C2 -2.93 -0.13 3.08; H3 -2.75 0.01 4.16; H4 -3.90 0.32 2.82; H5 -3.01 -1.20 2.87; N6 -1.86 0.52 2.26; C7 -2.01 1.97 2.53; H8 -1.79 2.19 3.59; H9 -3.04 2.30 2.32; H10 -1.34 2.56 1.88; C11 -0.90 -2.76 2.75; H12 -1.87 -2.56 2.27; H13 -0.65 -3.81 2.50; H14 -0.99 -2.65 3.84; N15 0.16 -1.87 2.19; C16 1.45 -2.43 2.66; H17 1.57 -2.29 3.75; H18 1.48 -3.51 2.45; H19 2.29 -1.96 2.13; C20 1.47 2.47 2.90; H21 1.30 2.42 3.99; H22 2.37 3.08 2.71; H23 0.62 2.97 2.43; N24 1.68 1.09 2.34; C25 2.87 0.56 3.07; H26 3.22 -0.38 2.62; H27 2.65 0.40 4.13; H28 3.69 1.29 2.98; I29 -0.02 0.00 5.28; Al(s) -0.11 -1.83 0.15; Al(s) -2.20 0.04 0.25; Al(s) 2.20 1.33 0.31"}, "run_times": ["a search for a fragment's poses with the learned potential PET-MAD (141 atoms): 1,119 s on 16 vCPUs (AMD EPYC).", "relaxations with a learned potential, and not DFT (141 atoms): 28 s on one shared H100.", "rev-vdW-DF2 relaxation of a slab, 5 runs (112 to 141 atoms): 39 to 548 s each on 16 vCPUs (AMD EPYC, Intel Xeon).", "rev-vdW-DF2 single point on a slab, with a search for lower electronic states, 4 runs (112 to 141 atoms): 21 to 937 s each on 16 vCPUs (AMD EPYC, Intel Xeon).", "r²SCAN+rVV10 single point on a slab, with a search for lower electronic states, 2 runs (112 to 141 atoms): 121 to 148 s each on 16 vCPUs (AMD EPYC).", "optB88-vdW single point on a slab, with a search for lower electronic states, 2 runs (112 to 141 atoms): 41 to 124 s each on 16 vCPUs (AMD EPYC, Intel Xeon).", "RPBE single point on a slab, with a search for lower electronic states, 2 runs (112 to 141 atoms): 27 to 63 s each on 16 vCPUs (AMD EPYC, Intel Xeon).", "rev-vdW-DF2 force constants of an adsorbate by finite differences in the DFT code, 5 runs (141 atoms): 1,152 to 4,202 s each on 16 vCPUs (Intel Xeon)."]}